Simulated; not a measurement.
{"material": "Pm-3m TiIr₃(100) on Pnma SrRuO₃(010)", "family": "joints between two conductors", "design": {"substrate": "SrRuO3", "film": "TiIr3", "fit": 1}, "method": "One abrupt interface between two stoichiometric slabs in vacuum, at 0 K, with the film strained to the substrate. Indices are on the axes of each space group's standard setting. Each crystal was relaxed beforehand in r²SCAN+rVV10 in VASP. The learned potential PET-MAD ranked its faces and endings, and with D3 chose the arrangement, and but for magnetic metals and some other magnets set the film's thinning and inner displacements and each slab's far face, which DFT holds as they are. r²SCAN+rVV10 in our DFT code (PAW, 480 eV, dipole correction) relaxed up to 6 Å on each side of the interface, and the same atoms of each slab alone, for up to three pairs of endings. The values are those of the pair with the highest work of separation less the cost of its two cuts, which is the potential's less what the bare slabs gain in DFT.", "check_against_measurements": {"summary": "The works were compared with published values for 30 pairs. The 6 pairs of solid elements, whose values rest on estimated surface energies, were 0.27 J/m² off (root mean square), but the 24 of a metal on a carbide, nitride or boride, mostly measured as liquid drops and then raised by 28% (the median by which the solid metals' calculated surface energies exceed their liquids' measured surface tensions), were 1.3 J/m² too high on average, and their differences hardly beat predicting none (1.15 against 1.26 J/m²). The work functions of 41 faces, nearly all of elements, were 0.31 eV off, and 0.11 eV too low on average. Works between other compounds, and the distance, are unchecked. About a fifth of the library was added after this comparison: most of its magnets, ordered alloys and semimetals, every crystal of over 24 atoms, and those with Pr, Nd or a noble gas.", "properties": {"work of separation": {"bar": "missed, with an error in a change of 1.18 J/m², against a bar of 0.45 and 1.44 for predicting no change", "least_change_taken_as_resolved": "1.45 J/m²"}, "contact potential": {"bar": "missed, with an error in a change of 0.41 eV, against a bar of 0.30 and 0.82 for predicting no change", "least_change_taken_as_resolved": "0.45 eV"}}}, "warnings": ["Nothing tests how far the two crystals would react in time, or whether this interface could be grown. Other faces, endings or oxygen contents can give very different values."], "substrate": {"formula": "SrRuO3", "space_group": "Pnma", "lattice_lengths_A": [5.531, 7.848, 5.568], "face": "(010)", "cells_in_the_ending": 1, "outer_planes_before_relaxing": "Ru₂O₂, O₂ at 0.5 Å, Sr₂O₂ at 2.2 Å", "on_the_relaxed_bare_face": "each element's outermost atom lies at a depth of 0.0 Å for O, 0.3 Å for Ru and 2.1 Å for Sr", "bare_work_function_eV": 4.78}, "film": {"formula": "TiIr3", "space_group": "Pm-3m", "lattice_lengths_A": [3.841, 3.841, 3.841], "face": "(100)", "cells_in_the_ending": 1, "outer_planes_before_relaxing": "TiIr, Ir₂ at 1.9 Å", "on_the_relaxed_bare_face": "each element's outermost atom lies at a depth of 0.0 Å for Ir and 0.1 Å for Ti", "note": "The lattice lengths are the unstrained crystal's, and the bare levels the strained film's.", "bare_work_function_eV": 5.05}, "fit": "2 cells of TiIr₃(100) on 1 of SrRuO₃(010), with [01-1] along [100], in 30.8 Å² and 54 atoms; the film is strained by +2.5% and +1.8% in the plane and −1.8% along its normal", "values": {"work_of_separation_J_per_m2": 4.86, "shortest_distance_across_A": 1.88, "contact_potential_eV": 0.28}, "standard_errors": {}, "definitions": {"work_of_separation_J_per_m2": "The energy to part the interface into two relaxed slabs, with the film still strained.", "shortest_distance_across_A": "The shortest distance between an atom of the substrate and one of the film.", "contact_potential_eV": "The film's work function less the substrate's, on the bare faces that join."}, "search": ["the learned potential PET-MAD, with D3's dispersion, relaxed 32 placings of 4 pairs of endings, and has a work of separation of 5.14 J/m² for this one", "SrRuO₃ ends, before relaxing and in one cell of its face, in Ru₂O₂, O₂ at 0.5 Å, Sr₂O₂ at 2.2 Å", "TiIr₃ ends, before relaxing and in one cell of its face, in TiIr, Ir₂ at 1.9 Å", "in the search, ferromagnetic SrRuO₃ kept its bulk's structure throughout"], "other_endings": ["in the same DFT with TiIr₃ ending in Ir₂, TiIr at 1.9 Å, which ranks 1.25 J/m² behind: contact potential +0.37 eV and work of separation 3.66 J/m², with a bare work function of 5.15 eV for TiIr₃ and Ir–O nearest across (its joined cell's furthest atom, of O, moved 0.33 Å)"], "bonding": "shortest distance across 1.88 Å (Ti–O, the film's atom first); contacts within 1.17 times their covalent radii and 0.7 Å of both atoms' shortest: Ti–O 6.5 per nm² at 1.88–1.91 Å, Ir–O 6.5 per nm² at 1.93–1.96 Å", "structure": {"cell_A": [[5.532, 0.0, 0.0], [0.0, 5.568, 0.0], [0.0, 0.0, 34.56]], "symbols": "Sr Sr O O O O Ru Ru O O Sr Sr O O O O Ru Ru O O Sr Sr O O O O Ru Ru O O Ir Ir Ti Ir Ir Ir Ti Ir Ir Ir Ti Ir Ir Ir Ti Ir Ir Ir Ti Ir Ir Ir Ti Ir", "substrate_atoms": 30, "positions_from_the_learned_potential_A": [[5.41, 2.77, 6.74], [2.64, 0.02, 6.74], [2.79, 3.09, 6.74], [0.02, 5.26, 6.74], [3.99, 1.23, 8.48], [1.22, 1.55, 8.48], [0.0, 0.0, 8.7], [2.77, 2.78, 8.7], [1.54, 4.34, 8.93], [4.31, 4.01, 8.93], [0.12, 2.8, 10.67], [2.89, 5.55, 10.67], [2.75, 2.48, 10.67], [5.51, 0.31, 10.67], [4.31, 4.01, 12.4], [1.54, 4.34, 12.4], [2.77, 2.78, 12.63], [0.0, 0.0, 12.63], [1.22, 1.55, 12.85], [3.99, 1.23, 12.85], [5.41, 2.77, 14.59], [2.64, 0.02, 14.59], [2.79, 3.09, 14.59], [0.02, 5.26, 14.59], [3.99, 1.23, 16.33], [1.22, 1.55, 16.33], [0.0, 0.0, 16.55], [2.77, 2.78, 16.55], [1.54, 4.34, 16.78], [4.31, 4.01, 16.78], [2.74, 5.53, 27.82], [5.51, 5.54, 27.82], [1.36, 1.36, 26.06], [1.36, 4.14, 26.07], [2.74, 5.54, 24.15], [5.51, 5.54, 24.15], [1.36, 1.35, 22.33], [1.35, 4.14, 22.26], [2.75, 0.02, 20.38], [5.51, 0.0, 20.37], [1.29, 1.44, 18.37], [1.39, 4.17, 18.66], [5.51, 2.75, 27.82], [2.74, 2.76, 27.82], [4.13, 4.15, 26.06], [4.12, 1.36, 26.07], [5.51, 2.75, 24.15], [2.74, 2.75, 24.15], [4.11, 4.16, 22.28], [4.13, 1.37, 22.29], [5.51, 2.69, 20.34], [2.74, 2.71, 20.38], [4.16, 4.11, 18.64], [4.07, 1.31, 18.4]], "relaxed_positions_A": [[5.41, 2.77, 6.74], [2.64, 0.02, 6.74], [2.79, 3.09, 6.74], [0.02, 5.26, 6.74], [3.99, 1.23, 8.48], [1.22, 1.55, 8.48], [0.0, 0.0, 8.7], [2.77, 2.78, 8.7], [1.54, 4.34, 8.93], [4.31, 4.01, 8.93], [0.12, 2.8, 10.67], [2.89, 5.55, 10.67], [2.75, 2.48, 10.67], [5.51, 0.31, 10.67], [4.31, 4.02, 12.4], [1.55, 4.34, 12.41], [2.77, 2.77, 12.61], [0.0, 0.01, 12.61], [1.23, 1.55, 12.85], [4.0, 1.24, 12.84], [5.43, 2.78, 14.58], [2.66, -0.02, 14.51], [2.81, 3.03, 14.58], [0.01, 5.3, 14.58], [3.77, 1.02, 16.53], [1.01, 1.72, 16.6], [-0.03, -0.03, 16.61], [2.74, 2.79, 16.61], [1.74, 4.55, 16.64], [4.48, 3.81, 16.72], [2.74, 5.54, 27.8], [5.5, 5.55, 27.8], [1.35, 1.37, 26.05], [1.35, 4.15, 26.06], [2.73, 5.55, 24.13], [5.5, 5.55, 24.13], [1.36, 1.36, 22.29], [1.35, 4.15, 22.27], [2.73, -0.01, 20.42], [5.5, -0.01, 20.35], [1.25, 1.47, 18.48], [1.44, 4.25, 18.53], [5.5, 2.76, 27.8], [2.74, 2.77, 27.8], [4.12, 4.16, 26.05], [4.12, 1.37, 26.06], [5.5, 2.76, 24.13], [2.73, 2.76, 24.13], [4.11, 4.16, 22.28], [4.12, 1.38, 22.28], [5.5, 2.75, 20.35], [2.73, 2.75, 20.35], [4.19, 4.07, 18.56], [4.02, 1.27, 18.47]], "largest_force_eV_per_A": 0.05}, "run_times": ["structure search with the learned potential PET-MAD and D3 (54 atoms): 120 s on 16 vCPUs (AMD EPYC).", "r²SCAN+rVV10 relaxation of a slab in our DFT code, 5 runs (24 to 54 atoms): 32 to 790 s each on 16 vCPUs (AMD EPYC, Intel Xeon).", "r²SCAN+rVV10 single point of a slab in our DFT code, 4 runs (24 to 54 atoms): 19 to 151 s each on 16 vCPUs (AMD EPYC, Intel Xeon).", "r²SCAN+rVV10 single point of a slab in our DFT code (54 atoms): 765 s on 16 vCPUs (AMD EPYC)."]}